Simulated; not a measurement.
{"formula": "MgCoNiSn", "space_group": "F-43m", "property": "magnetic moments under pressure", "method": {"name": "r²SCAN, from cells of slightly less and more volume with the shape and atoms relaxed, at 0 K", "program": "dft", "known_error": "In our tests of r²SCAN on three strongly magnetic metals, the net moment's fall with pressure was within 12% of the measured one in two of them, but three times too small in YFe₂, and in 29 crystals whose d ln m/d ln V was 1 or more, another meta-GGA found no magnetic order in half, and typically differed by a factor of two in the rest."}, "notes": ["The values leave out spin–orbit coupling.", "The remaining notes are on the crystal's structure and ground state.", "r²SCAN puts the magnetic metals Cr, Fe and Co too low in energy beside many of their compounds, so one that has been made can seem unstable, most of all where that element is among its competing phases.", "r²SCAN can give a metal moments that are too large, or that the real one lacks, and can choose the wrong order."], "caution": "The crystal's structure or ground state is in some doubt; see the notes after the results.", "structure": {"cell": {"a": 6.132}, "sites": [["Mg", "4a", 0, 0, 0], ["Co", "4c", 0.25, 0.25, 0.25], ["Ni", "4d", 0.75, 0.75, 0.75], ["Sn", "4b", 0.5, 0.5, 0.5]], "relaxed_in": "r²SCAN", "starting_structure": "a calculated one from the Open Quantum Materials Database"}, "values": {"log_moment_slope_with_log_volume": 0.9, "hydrostatic_bulk_modulus_GPa": 118}, "ground_state": {"method": "r²SCAN", "program": "dft", "energy_above_hull_meV_per_atom": 80, "magnetic_order": "ferromagnetic", "kind_of_order_is_decided_in_this_method": false}, "notes_on_the_results": {"notes": ["With 2% less and more volume (steps of 0.02 in ln V), and the shape and atoms relaxed, in the same magnetic order, the pressure changes by +2.47 and −2.24 GPa, which is a bulk modulus of 118 GPa.", "The integral of the spin density's size, which is 0.49 μB per atom, changes by −1.83% when squeezed and by +1.75% when stretched, so d ln m/d ln V is 0.90. The net moment changes by −0.025 and +0.024 μB per formula unit.", "The remaining notes are on the crystal's structure and ground state.", "The magnetic order is undecided, since the lowest states are too close to rank with confidence."]}, "run_times": {"this_property": ["r²SCAN relaxation in a fixed cell, 3 runs (4 atoms, 15×15×15 k-mesh, spin-polarised, 1 step): 6 to 10 s each on 16 vCPUs, summing to 23 s."]}}